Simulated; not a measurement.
{"formula": "C18H12FNO3", "space_group": "P-1", "property": "Bader charges", "method": {"name": "r²SCAN+rVV10, with Bader's analysis of the density", "program": "our DFT code", "known_error": "In our tests on over 100 crystals, our DFT code's and VASP's mean charges of an element differed by 0.01 e in the median, and by about 0.3 e at most, in perchlorates, where our DFT code's match a calculation with all the electrons."}, "notes": ["Sites are numbered by element in the order of the structure's list, and are given only where an element's atoms differ by 0.05 e or more.", "A Bader charge is not an oxidation state: in a salt it's usually smaller, and in an alloy it also counts how the atoms share the space.", "Our own script averages the atoms' charges, and gives any maximum of the density on a bond between two like atoms of a non-metal or metalloid to those atoms."], "caution": "The crystal's structure or ground state is in some doubt; see the notes after the results.", "structure": {"cell": {"a": 7.247, "b": 8.022, "c": 11.932, "alpha": 91.72, "beta": 107.45, "gamma": 105.52}, "sites": [["C", "2i", -0.0053, 0.3483, 0.1087], ["C", "2i", 0.1059, 0.7801, 0.9888], ["C", "2i", 0.1158, 0.5575, 0.8524], ["C", "2i", 0.2353, 0.8204, 0.636], ["C", "2i", 0.2338, 0.9573, 0.7099], ["C", "2i", 0.2424, 0.1195, 0.6707], ["C", "2i", 0.2468, 0.8451, 0.5232], ["C", "2i", 0.2566, 0.0076, 0.4836], ["C", "2i", 0.2542, 0.1456, 0.5577], ["C", "2i", 0.2611, 0.032, 0.3616], ["C", "2i", 0.2582, 0.3172, 0.5161], ["C", "2i", 0.2727, 0.2269, 0.1987], ["C", "2i", 0.2746, 0.204, 0.3231], ["C", "2i", 0.2738, 0.3381, 0.3953], ["C", "2i", 0.3135, 0.8225, 0.0415], ["C", "2i", 0.3235, 0.5964, 0.9068], ["C", "2i", 0.3117, 0.5246, 0.2491], ["C", "2i", 0.4192, 0.7311, 0.9979], ["H", "2i", 0.0193, 0.8448, 0.0252], ["H", "2i", 0.0426, 0.4557, 0.7782], ["H", "2i", 0.1719, 0.1105, 0.1402], ["H", "2i", 0.225, 0.6926, 0.6649], ["H", "2i", 0.2234, 0.9368, 0.7976], ["H", "2i", 0.2357, 0.2259, 0.726], ["H", "2i", 0.2461, 0.7378, 0.4656], ["H", "2i", 0.2664, 0.6408, 0.2261], ["H", "2i", 0.3905, 0.9208, 0.1174], ["H", "2i", 0.4109, 0.5239, 0.8782], ["H", "2i", 0.4228, 0.242, 0.1907], ["H", "2i", 0.4738, 0.548, 0.2668], ["O", "2i", 0.2491, 0.9091, 0.2926], ["O", "2i", 0.2503, 0.4395, 0.5763], ["O", "2i", 0.2805, 0.4974, 0.3651], ["N", "2i", 0.2053, 0.3797, 0.1621], ["F", "2i", 0.3768, 0.2262, 0.953]], "relaxed_in": "r²SCAN+rVV10", "starting_structure": "a measured one from the Crystallography Open Database"}, "values": {"mean_charges_e": {"C": 0.24, "H": 0.08, "O": -1.15, "N": -1.19, "F": -0.7}, "charges_of_unlike_sites_e": {"C1": 0.38, "C2": -0.02, "C3": -0.02, "C4": -0.04, "C5": -0.04, "C6": -0.02, "C7": -0.02, "C8": -0.04, "C9": -0.03, "C10": 1.0, "C11": 1.03, "C12": 0.36, "C13": 0.0, "C14": 0.55, "C15": 0.01, "C16": 0.01, "C17": 0.78, "C18": 0.44, "H1": 0.06, "H2": 0.08, "H3": 0.07, "H4": 0.1, "H5": 0.07, "H6": 0.08, "H7": 0.13, "H8": 0.12, "H9": 0.1, "H10": 0.08, "H11": 0.05, "H12": 0.08, "O1": -1.17, "O2": -1.16, "O3": -1.11}, "mean_basin_volumes_Å3": {"C": 9.3, "H": 5.9, "O": 16.4, "N": 11.3, "F": 15.6}}, "ground_state": {"method": "r²SCAN+rVV10", "program": "our DFT code", "energy_above_hull_meV_per_atom": 281, "magnetic_order": "none"}, "notes_on_the_results": {"notes": ["The remaining notes are on the crystal's structure and ground state.", "The crystal's relaxation moved far from the starting structure.", "Its volume ends 8% smaller than in the measured structure from which it began. The calculation leaves out thermal and zero-point expansion.", "In our tests on crystals of molecules, so narrow a gap in r²SCAN+rVV10 was typically 25 to 40% narrower than HSE06's, which may itself be too narrow."]}, "run_times": {"this_property": ["Our DFT code, r²SCAN+rVV10 single point with Bader charges (70 atoms, 75 k-points): 83 s on 16 vCPUs (Intel Xeon)."]}}